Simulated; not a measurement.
{"formula": "NaLiTcO4", "space_group": "Cmcm", "property": "refractive index and optical absorption", "method": {"name": "r²SCAN by independent particles, moved to HSE06's gap, without excitons, local fields, phonons or spin–orbit coupling", "program": "dft", "known_error": "We have no test on magnets, and in our tests on 54 other crystals with direct gaps over 1.2 eV, it missed the refractive index measured below the gap by 3% on average."}, "notes": ["The onsets share the error of HSE06's gap. In our one test on a magnet of a 4d or 5d metal HSE06's gap was about 2 eV wider than the measured one, and in 44 magnetic insulators of 3d metals it missed by 0.7 eV on average.", "Coordinates of k are in the reciprocal axes of the conventional cell.", "The remaining notes are on the crystal's structure and ground state.", "r²SCAN can choose the wrong magnetic order, or give one to a crystal that really has none."], "caution": "Some of these results are doubtful; see the notes after them.", "structure": {"cell": {"a": 6.134, "b": 9.239, "c": 6.519}, "sites": [["Na", "4a", 0, 0, 0], ["Li", "4c", 0, 0.3534, 0.25], ["Tc", "4c", 0, 0.6453, 0.25], ["O", "8f", 0, 0.2598, 0.5182], ["O", "8g", 0.2184, 0.5164, 0.25]], "relaxed_in": "r²SCAN", "starting_structure": "a calculated one from the Alexandria database"}, "values": {"refractive_index_at_long_wavelengths": 1.91, "electronic_permittivity": 3.64, "refractive_index_at_589_nm": 1.96, "refractive_index_at_589_nm_by_polarisation": {"along a": 1.87, "along b": 2.0, "along c": 2.0}, "birefringence_at_long_wavelengths": 0.132, "birefringence_at_589_nm": 0.134, "abbe_number": null, "onset_of_direct_absorption_at_1_per_μm_eV": 2.57, "onset_above_band_gap_eV": 0.55, "onset_of_direct_absorption_at_10_per_μm_eV": 2.99, "direct_absorption_at_589_nm_per_μm": 0.46, "efficiency_of_an_ideal_solar_cell_0.5_μm_thick_by_direct_absorption_percent": 5.2}, "ground_state": {"method": "r²SCAN", "program": "dft", "energy_above_hull_meV_per_atom": 52, "magnetic_order": "antiferromagnetic"}, "notes_on_the_results": {"notes": ["Every transition is moved up by 1.46 eV, which makes the least direct gap 2.04 eV, as in HSE06. That is also its band gap, to within 0.02 eV.", "The transition across r²SCAN's least direct gap, at a point near k = (0.61, 0, 0.5), is forbidden or nearly so: its Kane energy 2|p|²/m is under 0.01 eV. No transition at that point up to 3.0 eV higher has a mean Kane energy of 1 eV.", "Direct absorption that is under 1 per μm, but can still matter in a thick piece, begins at the least direct gap of 2.04 eV.", "Some polarisation reaches 1 per μm at 2.06 eV, but from 2.09 to 2.47 eV none does, and only at 2.98 eV do they all. By axis, it is first reached at 2.48 eV along a, 2.95 eV along b and 2.06 eV along c. In between, the strongest absorption falls back to 0.00 per μm, at 2.88 eV.", "Up to 9 eV, the mean ε₂, smoothed by 0.1 eV, has peaks of 0.59 at 3.0 eV, 0.58 at 3.9 eV, 5.5 at 5.9 eV and 4.9 at 7.7 eV.", "Light of 589 nm lies above the direct gap, so the index there is the real part of a complex one, which we haven't tested and which can change fast with the wavelength. The mean index rises by 0.0524 from 656 to 486 nm, for an Abbe number of 18.3, which doesn't count, since the crystal absorbs at or near those wavelengths.", "Sunlight (AM1.5G) offers 14.1 mA/cm² above the band gap of 2.02 eV, of which a film 500 nm thick on a mirror, with no reflection at its front, absorbs 3.4. With only the radiative loss of a perfect absorber with that gap, a film's efficiency would be 5.2%. That is as uncertain as the absorption near the edge.", "The shift exceeds the gap that it corrects, so the strength of the absorption near the edge is uncertain. Where that absorption is strong, the index is uncertain too, even at long wavelengths. In a magnet one shift for all transitions is crude, and those within an ion's own shell, which colour many such crystals, are missing.", "A weaker band lies below the main absorption, and the onset at 1 per μm may be either's.", "HSE06 can hold up moments and open a false gap in a compound of a 4d or 5d metal that is really a metal, as many ruthenates and molybdates are.", "The remaining notes are on the crystal's structure and ground state.", "Without a U, the gap in r²SCAN of a compound with moments on an open d shell can be several times too narrow."]}, "run_times": {"this_property": ["HSE06 single point with band energies (14 atoms, 48 k-points, bands at 6 k-points, spin-polarised): 49 s on 16 vCPUs (Intel Xeon).", "r²SCAN single point with independent-particle optics (14 atoms, 192 k-points, 48-point k-mesh for the optics, 102 bands, k·p interpolation between the k-points, spin-polarised): 3.6 min on 4 vCPUs (Intel Xeon).", "r²SCAN single point with independent-particle optics (14 atoms, 192 k-points, 1 k-point for the optics, 29 empty bands, spin-polarised): 49 s on 16 vCPUs (Intel Xeon).", "Together these used 41 vCPU-minutes."]}}